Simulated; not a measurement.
{"formula": "Ba2Au4In2Al", "space_group": "I4/mmm", "property": "Bader charges", "method": {"name": "r²SCAN, with Bader's analysis of the density", "program": "our DFT code", "known_error": "In our tests on over 100 crystals, our DFT code's and VASP's mean charges of an element differed by 0.01 e in the median, and by about 0.3 e at most, in perchlorates, where our DFT code's match a calculation with all the electrons."}, "notes": ["A Bader charge is not an oxidation state: in a salt it's usually smaller, and in an alloy it also counts how the atoms share the space.", "Our own script averages the atoms' charges, and gives any maximum of the density on a bond between two like atoms of a non-metal or metalloid to those atoms.", "Electrons between the atoms, as in an electride, count as an atom's unless the density has a maximum there.", "The values leave out spin–orbit coupling."], "values": {"mean_charges_e": {"Ba": 1.34, "Au": -1.14, "In": 0.13, "Al": 1.61}, "mean_basin_volumes_Å3": {"Ba": 25.7, "Au": 30.7, "In": 25.1, "Al": 9.6}}, "structure": {"cell": {"a": 7.185, "c": 9.06}, "sites": [["Ba", "4d", 0, 0.5, 0.25], ["Au", "8h", 0.2536, 0.2536, 0], ["In", "4e", 0, 0, 0.3309], ["Al", "2a", 0, 0, 0]], "relaxed_in": "r²SCAN", "starting_structure": "a calculated one from the Alexandria database"}, "ground_state": {"method": "r²SCAN", "program": "our DFT code", "energy_above_hull_meV_per_atom": 125, "magnetic_order": "none"}, "run_times": {"this_property": ["Our DFT code, r²SCAN single point with Bader charges (9 atoms, 384 k-points): 46 s on 4 vCPUs (Intel Xeon)."]}}